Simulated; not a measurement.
{"formula": "VPt", "space_group": "P4/mmm", "property": "surface energy and work function", "of": {"face": "(0 0 1)", "termination": "half a plane of Pt, with V at 1.94 Å beneath it as cut"}, "method": {"name": "r²SCAN on a slab", "program": "dft", "known_error": "In our r²SCAN tests on four faces of Fe and Ni, work functions were 0.25 to 1.0 eV too low, and Fe's mean surface energy matched measurement; other magnets' are untested."}, "notes": ["Those differ slightly, which adds to the error of any difference between the runs, and can by itself fail a check.", "The slab was started in the crystal's magnetic order, and no other was tried at the face.", "The surface stress is rough: in our test on one face of a metal, it went from 0.8 to 1.9 N/m with the mesh and the thickness.", "The moments are sizes, for each element's outermost atoms, however deep those lie. Each is within a sphere whose radius is about 0.4 of its atom's shortest bond, so a change in that bond at the face changes the value by that alone.", "The cut leaves half of one plane on each side, and a face that ends in a whole plane can have very different values.", "The cut breaks 54.6 V–Pt (2.72 Å) and 13.7 Pt–Pt (2.71 Å) bonds per nm², for the two new faces together.", "The slab is bare and stoichiometric. A learned potential (PET-OMat) chose its cut and starting positions, from which r²SCAN relaxed it. A reconstruction may have been missed, and no other thickness was tried.", "The values leave out spin–orbit coupling.", "The remaining notes are on the crystal's structure and ground state.", "A real form can lie above another if it is made at high pressure or temperature. DFT can also misrank two forms, as r²SCAN puts rutile above anatase, and hcp Co above bcc.", "r²SCAN can give a metal moments that are too large, or that the real one lacks, and can choose the wrong order."], "caution": "The crystal's structure or ground state is in some doubt; see the notes after the results.", "values": {"surface_energy_J_per_m2": 2.54, "work_function_eV": 4.49, "tensile_surface_stress_averaged_over_directions_N_per_m": 1.4, "outer_atoms_move_out_from_slab_middle_A": {"Pt": -0.21}, "moment_within_spheres_of_topmost_atoms_μB": {"V": 1.52}, "their_moment_within_spheres_in_the_crystal_μB": {"V": 1.1}}, "structure": {"cell": {"a": 2.706, "c": 3.878}, "sites": [["V", "1a", 0, 0, 0], ["Pt", "1d", 0.5, 0.5, 0.5]], "relaxed_in": "r²SCAN", "starting_structure": "a measured one from the Crystallography Open Database", "slab": {"atoms": 24, "thickness_A": 11.6, "surface_cell": {"a": 5.41, "b": 5.41, "gamma": 90.0}}}, "ground_state": {"method": "r²SCAN", "program": "dft", "energy_above_hull_meV_per_atom": 41, "magnetic_order": "antiferromagnetic"}, "notes_on_the_results": {"notes": ["Another cut of this face gives 2.71 J/m², as the mean of its two sides.", "The remaining notes are on the crystal's structure and ground state.", "The crystal lies 41 meV per atom above another structure of this formula, one from the Materials Project in space group Pmma."]}, "run_times": {"this_property": ["The learned potential PET-OMat, first guess at the structure, which DFT may not use (4 atoms): 7 s on 4 vCPUs (Intel Xeon).", "The learned potential PET-OMat, screening and relaxations of candidate slabs, 3 runs (at most 96 atoms): from 22 s (1 face) to 98 s (12 faces) on 16 vCPUs (AMD EPYC), summing to 2.4 min.", "r²SCAN relaxation in a fixed cell, 4 runs (spin-polarised, cell with vacuum): from 25 s (12 atoms, 100 k-points, 4 steps) to 68 s (32 atoms, 35 k-points, 4 steps) on 16 vCPUs (AMD EPYC), summing to 3.2 min.", "r²SCAN single point, 5 runs (spin-polarised): from 12 s (8 atoms, 1,700 k-points) to 87 s (32 atoms, 70 k-points, cell with vacuum) on 16 vCPUs (AMD EPYC), summing to 3.7 min.", "r²SCAN single point, 3 runs (4 atoms, spin-polarised): from 26 s (3,825 k-points) to 67 s (3,360 k-points) on 4 vCPUs (AMD EPYC), summing to 2.5 min.", "r²SCAN single point, 2 runs (spin-polarised, cell with vacuum): 2.5 min (16 atoms, 140 k-points) and 6.8 min (12 atoms, 225 k-points) on 16 vCPUs (AMD EPYC).", "r²SCAN relaxation in a fixed cell (16 atoms, 70 k-points, spin-polarised, cell with vacuum, 3 steps): 3.2 min on 16 vCPUs (AMD EPYC).", "Together these used 6.0 vCPU-hours.", "These runs were for 5 cuts of its faces together."]}}